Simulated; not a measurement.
{"formula": "AgRu3O12", "space_group": "R3c", "property": "effective masses", "method": {"name": "r²SCAN without spin–orbit coupling or phonons, as the bare bands' conductivity masses, averaged over each edge's carriers at 300 K", "program": "The DFT code and BoltzTraP2 26.3.1", "known_error": "Our tests don't cover masses that fail their checks, or that are from a gap under 0.1 eV."}, "notes": ["Carrier masses, by BoltzTraP2 on the DFT code's bands in r²SCAN without spin–orbit coupling, whose gap is 0.05 eV. They are averaged over the carriers in all of a band edge's valleys at 300 K, with one relaxation time. Below, k is in the reciprocal axes of the conventional cell. The figures in these notes are only a guide, and aren't given as values.", "The remaining notes are on the crystal's structure and ground state.", "r²SCAN can choose the wrong magnetic order, or give one to a crystal that really has none."], "caution": "Some of these results are doubtful; see the notes after them.", "values": {"electron_mass_mₑ": null, "hole_mass_mₑ": null}, "structure": {"cell": {"a": 8.785, "c": 30.509}, "sites": [["Ag", "6a", 0, 0, 0], ["Ru", "18b", 0.0417, 0.3122, 0.085], ["O", "18b", 0.1114, 0.2565, 0.0382], ["O", "18b", 0.1503, 0.3836, 0.4038], ["O", "18b", 0.2163, 0.4311, 0.1191], ["O", "18b", 0.2255, 0.4315, 0.2777]], "relaxed_in": "r²SCAN", "starting_structure": "a calculated one from the Alexandria database"}, "ground_state": {"method": "r²SCAN", "program": "dft", "energy_above_hull_meV_per_atom": 78, "magnetic_order": "ferromagnetic", "kind_of_order_is_decided_in_this_method": false}, "notes_on_the_results": {"notes": ["Electrons, whose edge lies at the zone-boundary point k = (0, 0.5, 1): 6.97 mₑ in the ab plane and 5.19 along c, with a harmonic mean of 6.25. Their band comes within 0.02 eV of that edge at Γ, where the gap counts as direct. Their density-of-states mass, that of one band with both spins which would hold as many carriers as all their valleys do, is 6.98 mₑ. At the edge's own wavevector, the next band of its spin lies 0.08 eV higher. Among the states within 0.1 eV of the edge, that vertical distance falls to zero. The other spin's edge lies about 0.17 eV higher.", "Holes, whose edge lies at Γ: 14.9 mₑ in the ab plane and 11.1 along c, with a harmonic mean of 13.4. Their density-of-states mass, that of one band with both spins which would hold as many carriers as all their valleys do, is 4.52 mₑ. At the edge's own wavevector, the next band of its spin lies 0.14 eV lower. Among the states within 0.1 eV of the edge, that vertical distance falls to zero. The other spin's edge lies about 1.56 eV lower.", "With a gap under 0.1 eV the masses are unsure, since a slight error in the levels could close it, or change a light mass greatly.", "The remaining notes are on the crystal's structure and ground state.", "The magnetic order is undecided, since a rougher run with opposed spins, which are slight within the atomic spheres, ended near or below parallel spins and wasn't followed up.", "In r²SCAN, a gap as narrow as this crystal's is often half the real one, or less."]}, "run_times": {"this_property": ["r²SCAN single point with band energies, 5 runs (32 atoms, 196 k-points, spin-polarised): from 70 s (bands at 16 k-points) to 8.2 min (bands at 320 k-points) on 16 vCPUs (AMD EPYC), summing to 20 min.", "BoltzTraP2, band interpolation and Boltzmann transport (32 atoms, 22 bands, 152 irreducible k-points): 8 s on 4 vCPUs (AMD EPYC).", "Together these used 5.3 vCPU-hours."]}}